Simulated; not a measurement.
{"formula": "P4S4", "space_group": "C2/c", "property": "spin–orbit splittings at the band edges", "method": {"name": "r²SCAN with spin–orbit coupling", "program": "dft", "known_error": "In our tests on 11 semiconductors with no atom heavier than tellurium, r²SCAN's split-off energies were typically 5% under the measured ones (in Carrier and Wei, arXiv:cond-mat/0403409), while its gaps are usually too narrow, and its spin splittings have had only one test against measurement (Sakano et al., arXiv:1205.3005)."}, "notes": ["The bands, and so the gap, were made self-consistent with spin–orbit coupling, with no atom moved.", "The crystal has an inversion, which with time reversal keeps every level twofold, so no band's spins are split.", "Coordinates of k are in the reciprocal axes of the conventional cell.", "The remaining notes are on the crystal's structure and ground state.", "A real form can lie above another if it is made at high pressure or temperature. DFT can also misrank two forms, as r²SCAN puts rutile above anatase, and hcp Co above bcc.", "In a crystal of molecules, the gap in r²SCAN+rVV10 was typically 35 to 45% narrower than by G₀W₀ in our tests."], "values": {"r²SCAN_gap_without_the_coupling_eV": 2.19, "r²SCAN_gap_with_the_coupling_eV": 2.19, "valence_top_at": "Γ", "conduction_bottom_at": "near k = (0, 0.56, 0)", "valence_spin_splitting_meV": 0, "valence_spin_splitting_coefficient_α_eV_Å": 0, "conduction_spin_splitting_meV": 0, "conduction_spin_splitting_coefficient_α_eV_Å": 0}, "structure": {"cell": {"a": 9.699, "b": 9.074, "c": 8.647, "beta": 102.92}, "sites": [["P", "8f", 0.001, 0.2011, 0.4363], ["P", "8f", 0.1523, 0.3864, 0.3727], ["S", "4e", 0, 0.05, 0.25], ["S", "4e", 0, 0.5381, 0.25], ["S", "8f", 0.1986, 0.2943, 0.166]], "relaxed_in": "r²SCAN+rVV10", "starting_structure": "a measured one from the Crystallography Open Database"}, "ground_state": {"method": "r²SCAN+rVV10", "program": "dft", "energy_above_hull_meV_per_atom": 24, "magnetic_order": "none"}, "notes_on_the_results": {"notes": ["Without the coupling, neither edge is a threefold level that lies clear of the other bands, so no split-off energy is given.", "The remaining notes are on the crystal's structure and ground state.", "The crystal lies 24 meV per atom above another structure of this formula, one built by analogy with a form of PSe, in space group P2_1/c, whose strongest bonds, judged by their lengths, form chains."]}, "run_times": {"this_property": ["r²SCAN single point, 2 runs (16 atoms): 9 s (30 k-points) and 11 s (147 k-points) on 4 vCPUs.", "r²SCAN single point with band energies, 3 runs (16 atoms, 30 k-points): from 7 s (bands at 20 k-points) to 13 s (bands at 79 k-points) on 4 vCPUs, summing to 32 s.", "r²SCAN+SOC single point with band energies (16 atoms, 30 k-points, with a search for the band edges over many further k-points): 19 s on 16 vCPUs (Intel Xeon).", "Together these used 8.5 vCPU-minutes."]}}